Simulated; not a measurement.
{"formula": "C2H10CeCl3O3", "space_group": "P-1", "property": "electronic permittivity and Born charges", "method": {"name": "HSE06 perturbation theory, with the ions held, on the structure from r²SCAN+rVV10, in its magnetic order", "program": "dft", "known_error": "In our tests of HSE06 on 15 magnetic insulators, beside four in which it gave no value or didn't finish, the electronic permittivity was typically 6% from the measured one, and no crystal's mean error was much over 10%, except in two compounds of Eu, whose values were 20 and 51% too high, but no tested crystal was molecular or hydrogen-bonded or was made of layers or chains."}, "notes": ["The indices and the reflectance, at normal incidence, hold well below the gap and above the vibrations, and the polarisability is by Clausius and Mossotti's relation. A single permittivity is a mean over directions, and the single index and the reflectance follow from the mean electronic permittivity. The principal indices are listed lowest first, and the birefringence is their spread.", "Tensors have x along a and y in the plane of a and b, and a Born tensor is that of the atom at its site's listed position, with a row for each direction of the field. An element's sites are numbered in the structure's order.", "The structure's stability wasn't tested in HSE06.", "The remaining notes are on the crystal's structure and ground state.", "r²SCAN leaves the 4f electron of trivalent Ce at the Fermi level, which can make an insulator a metal. A partly filled 4f shell has several states in r²SCAN, and a calculation can end in one that is up to 0.1 eV per atom above the lowest.", "r²SCAN+rVV10 can choose the wrong magnetic order, or give one to a crystal that really has none."], "caution": "Some of these results are doubtful; see the notes after them.", "values": {"electronic_permittivity": 2.65, "refractive_index": 1.63, "principal_refractive_indices": [1.577, 1.631, 1.672], "birefringence": 0.095, "reflectance_below_the_gap": 0.057, "electronic_polarisability_Å3_per_formula_unit": 19.1, "electronic_permittivity_tensor": [[2.64, 0.06, 0.07], [0.06, 2.77, -0.01], [0.07, -0.01, 2.52]], "born_charges_e": [{"site": "Ce", "mean": 3.86, "tensor": [[3.7, 0.06, 0.27], [0.08, 4.31, -0.19], [0.16, -0.14, 3.57]]}, {"site": "H1", "mean": 0.59, "tensor": [[0.27, 0.06, -0.04], [0.05, 1.19, -0.22], [-0.08, -0.19, 0.32]]}, {"site": "H2", "mean": 0.62, "tensor": [[0.68, -0.11, 0.42], [-0.1, 0.34, -0.1], [0.5, -0.14, 0.84]]}, {"site": "H3", "mean": 0.04, "tensor": [[0.03, -0.04, -0.03], [0.02, -0.07, -0.02], [-0.04, -0.06, 0.17]]}, {"site": "H4", "mean": 0.02, "tensor": [[0.02, -0.01, -0.07], [-0.07, 0.06, 0.08], [-0.07, 0.14, -0.03]]}, {"site": "H5", "mean": -0.01, "tensor": [[0.02, -0.04, 0.06], [0.04, -0.13, -0.06], [0.08, -0.02, 0.09]]}, {"site": "H6", "mean": 0.02, "tensor": [[-0.05, -0.04, 0.08], [-0.08, 0.11, -0.03], [-0.02, -0.04, -0.01]]}, {"site": "H7", "mean": 0.01, "tensor": [[0.1, -0.05, 0.04], [-0.05, 0.04, 0.02], [0, -0.03, -0.12]]}, {"site": "H8", "mean": 0.52, "tensor": [[0.66, -0.12, -0.13], [-0.04, 0.42, -0.02], [-0.1, 0.02, 0.49]]}, {"site": "H9", "mean": 0.63, "tensor": [[0.88, 0.42, 0.14], [0.26, 0.65, 0.1], [0.09, 0.1, 0.36]]}, {"site": "H10", "mean": 0.04, "tensor": [[-0.05, 0.06, -0.08], [-0.02, 0.08, 0.01], [-0.04, 0.05, 0.1]]}, {"site": "C1", "mean": 0.5, "tensor": [[0.78, 0.31, 0.23], [0.32, 0.32, 0.14], [0.35, 0.19, 0.39]]}, {"site": "C2", "mean": 0.53, "tensor": [[0.64, 0.36, -0.15], [0.39, 0.66, -0.01], [-0.22, -0.08, 0.29]]}, {"site": "O1", "mean": -1.23, "tensor": [[-1.09, -0.27, -0.54], [-0.32, -1.24, 0.08], [-0.39, 0.02, -1.37]]}, {"site": "O2", "mean": -1.25, "tensor": [[-1.22, -0.36, 0.04], [-0.37, -1.07, 0.42], [-0.01, 0.38, -1.45]]}, {"site": "O3", "mean": -1.2, "tensor": [[-1.77, -0.11, 0.06], [-0.1, -1.04, -0.08], [0.07, -0.1, -0.8]]}, {"site": "Cl1", "mean": -1.23, "tensor": [[-1.17, -0.12, -0.45], [-0.05, -1.14, -0.04], [-0.46, 0.02, -1.36]]}, {"site": "Cl2", "mean": -1.24, "tensor": [[-1.37, -0.01, -0.08], [0.04, -1.75, -0.29], [-0.05, -0.3, -0.62]]}, {"site": "Cl3", "mean": -1.22, "tensor": [[-1.06, 0.01, 0.23], [0, -1.74, 0.19], [0.23, 0.18, -0.87]]}]}, "structure": {"cell": {"a": 6.936, "b": 8.703, "c": 8.627, "alpha": 65.73, "beta": 73.05, "gamma": 89.29}, "sites": [["Ce", "2i", 0.0999, 0.2741, 0.4249], ["H", "2i", 0.0695, -0.0138, 0.7714], ["H", "2i", 0.1781, 0.5638, 0.0551], ["H", "2i", 0.2012, 0.2278, 0.8654], ["H", "2i", 0.2117, 0.0052, 0.9532], ["H", "2i", 0.3498, 0.7508, 0.1401], ["H", "2i", 0.3947, 0.1425, 0.7464], ["H", "2i", 0.4743, 0.7243, 0.9411], ["H", "2i", 0.4352, 0.785, 0.6436], ["H", "2i", 0.4562, 0.6389, 0.5852], ["H", "2i", 0.4679, 0.3957, 0.8583], ["C", "2i", 0.2371, 0.1217, 0.8308], ["C", "2i", 0.4124, 0.6604, 0.0866], ["O", "2i", 0.1015, 0.1078, 0.7371], ["O", "2i", 0.2583, 0.5245, 0.1376], ["O", "2i", 0.4685, 0.2882, 0.3858], ["Cl", "2i", 0.0723, 0.7273, 0.8397], ["Cl", "2i", 0.2207, 0.5209, 0.5366], ["Cl", "2i", 0.2495, 0.9881, 0.3734]], "relaxed_in": "r²SCAN+rVV10", "starting_structure": "a measured one from the Crystallography Open Database"}, "ground_state": {"method": "r²SCAN+rVV10", "program": "dft", "energy_above_hull_meV_per_atom": 84, "magnetic_order": "ferromagnetic", "kind_of_order_is_decided_in_this_method": false}, "notes_on_the_results": {"notes": ["Where the gap without exact exchange is narrow or closed, as it is here, HSE06's electronic permittivity can be far off.", "The remaining notes are on the crystal's structure and ground state.", "The magnetic order is undecided, since the lowest states are too close to rank with confidence.", "The gap depends on the order: in r²SCAN+rVV10 and on the same k-points, another state, with opposed spins and no net moment, has a gap that is 0.05 eV wider.", "Beside the open 4f shell of trivalent Ce, the gap in r²SCAN+rVV10 usually opens at the 4f levels, and one of this size was typically a third of HSE06's in our tests."]}, "run_times": {"this_property": ["HSE06 single point (38 atoms, 24 k-points, spin-polarised): 48 min on 16 vCPUs (Intel Xeon).", "HSE06 DFPT permittivity and Born charges with their ground state (38 atoms, 24 k-points, spin-polarised): 1.8 h on 32 vCPUs (Intel Xeon).", "Together these used 71 vCPU-hours."]}}